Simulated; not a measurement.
{"formula": "Tb4GaSbS9", "space_group": "Aea2", "property": "relaxed structure and ground state", "method": {"name": "optB88-vdW", "program": "VASP 6.6.1", "in_general": "The crystal is relaxed with density functional theory in VASP, a plane-wave PAW code, using optB88-vdW, a nonlocal van der Waals functional, with spin. DFT starts from a learned potential's guess (PET-MAD or PET-OMat) where that lies near the starting structure, and from the starting structure too where the guess goes far. A few collinear magnetic orders are tried wherever a moment survives, and the relaxation keeps the starting symmetry unless such an order lowers it. All this is at 0 K, for perfectly ordered crystals, without zero-point energy, spin–orbit coupling or a Hubbard U. VASP gives the energies, forces and stresses, and our own optimiser moves the atoms and the cell, with the stress corrected for the finite cutoff.", "caveats": ["Holding 4f in the core can leave false steps in formation energy against La and Lu, which keep it in the valence. We haven't measured them in optB88-vdW. A frozen 4f shell overstates the lanthanides' contraction. In our r²SCAN tests against measured cells, insulators' volumes were typically 2% too large with Pr or Nd and 1 to 2% too small with Dy to Tm, against 0.5% too large with Y, La or Lu.", "Our PAW files hold the 4f electrons of Tb in the core, as those of a trivalent ion, so its 4f moments and levels are left out unless a method treats that shell by name."]}, "notes": ["Tb is calculated as trivalent, with its 4f electrons held in the core, so their moment and levels are left out.", "Holding 4f in the core can leave false steps in formation energy against La and Lu, which keep it in the valence. We haven't measured them in optB88-vdW. A frozen 4f shell overstates the lanthanides' contraction. In our r²SCAN tests against measured cells, insulators' volumes were typically 2% too large with Pr or Nd and 1 to 2% too small with Dy to Tm, against 0.5% too large with Y, La or Lu."], "values": {"volume_Å3_per_atom": 22.17, "density_g_per_cm3": 5.57, "formation_energy_eV_per_atom": -1.7, "band_gap_eV": 2.16, "least_direct_gap_eV": 2.23, "magnetic_order_without_4f_moments": "none"}, "structure": {"cell": {"a": 13.568, "b": 13.892, "c": 14.113}, "sites": [["Tb", "8b", 0.1005, 0.172, 0], ["Tb", "8b", 0.1031, 0.1093, 0.4513], ["Tb", "8b", 0.1852, 0.1657, 0.7184], ["Tb", "8b", 0.1866, 0.3906, 0.4909], ["Ga", "8b", 0.0904, 0.3948, 0.2267], ["Sb", "8b", 0.114, 0.4191, 0.7599], ["S", "4a", 0, 0, 0.0073], ["S", "4a", 0, 0, 0.6313], ["S", "8b", 0.0126, 0.1953, 0.8204], ["S", "8b", 0.0684, 0.2536, 0.5756], ["S", "8b", 0.082, 0.0955, 0.2532], ["S", "8b", 0.1002, 0.4086, 0.9357], ["S", "8b", 0.1904, 0.3008, 0.1314], ["S", "8b", 0.1964, 0.4885, 0.3163], ["S", "8b", 0.2436, 0.2328, 0.386], ["S", "8b", 0.2473, 0.0572, 0.0708]], "relaxed_in": "optB88-vdW", "starting_structure": "a measured one from the Crystallography Open Database", "before_relaxation": {"space_group": "Aea2", "cell": {"a": 13.53, "b": 13.85, "c": 14.05}, "sites": [["Tb", "8b", 0.1008, 0.1716, 0], ["Tb", "8b", 0.1036, 0.1113, 0.4472], ["Tb", "8b", 0.1824, 0.1658, 0.7167], ["Tb", "8b", 0.1864, 0.3908, 0.4897], ["Ga", "8b", 0.0919, 0.3949, 0.2266], ["Sb", "8b", 0.1129, 0.4203, 0.7594], ["S", "4a", 0, 0, 0.0079], ["S", "4a", 0, 0, 0.6345], ["S", "8b", 0.0088, 0.1957, 0.8211], ["S", "8b", 0.0681, 0.2531, 0.5738], ["S", "8b", 0.0814, 0.0941, 0.2491], ["S", "8b", 0.0994, 0.4105, 0.9327], ["S", "8b", 0.1901, 0.3014, 0.1312], ["S", "8b", 0.1971, 0.4887, 0.3149], ["S", "8b", 0.2458, 0.2342, 0.3837], ["S", "8b", 0.2489, 0.0573, 0.0688]]}}, "measured": ["Measured at an unlisted temperature: a = 13.530 Å, b = 13.850 Å and c = 14.050 Å (Chen et al., Journal of the American Chemical Society, 2011; COD 4105842). The relaxed volume is 1.0% larger. In the measured cell, the relaxed fractional coordinates put every atom within 0.07 Å of its measured place."], "notes_on_the_results": {"notes": ["Relaxed Tb₄GaSbS₉: space group Aea2, 60 atoms in the primitive cell, 22.17 Å³ per atom, 5.57 g/cm³", "Neighbours: Tb1 has 7 S (6 at 2.73 to 2.85 and 1 at 3.41 Å) [1 more S at 3.74 Å]. Tb2 has 7 S (6 at 2.71 to 2.82 and 1 at 3.27 Å) [2 more S at 3.64 to 3.72 Å]. Tb3 has 8 S (6 at 2.72 to 2.84 and 2 at 3.34 to 3.62 Å). Tb4 has 7 S at 2.70 to 3.01 Å [1 more S at 3.81 Å]. Ga has 4 S at 2.30 to 2.33 Å [GaS₄ tetrahedron, angles 106 to 113°]. Sb has 4 S (2 at 2.49, 1 at 2.67 and 1 at 2.86 Å) [SbS₄, all to one side, with angles of 79 to 159°]. S1 has 4 Tb (2 at 2.75 and 2 at 2.96 Å). S2 has 2 Ga at 2.33 Å (110° apart) and 4 Tb (2 at 3.27 and 2 at 3.62 Å). S3 has 1 Ga at 2.30 Å and 2 Tb at 2.78 and 2.82 Å. S4 and S9 have 4 Tb at 2.71 to 2.84 Å. S5 has 2 Sb at 2.49 and 2.67 Å and 2 Tb at 2.82 and 3.34 Å. S6 has 1 Sb at 2.49 Å and 4 Tb (3 at 2.78 to 3.01 and 1 at 3.41 Å). S7 has 1 Ga at 2.31 Å and 3 Tb (1 at 2.81, 1 at 2.85 and 1 at 2.88 Å). S8 has 1 Ga at 2.32 Å, 2 Tb at 2.82 and 2.83 Å and 1 Sb at 2.86 Å. S10 has 4 Tb (1 at 2.70, 1 at 2.73 and 2 at 2.74 Å). The shortest Tb–Sb distance is 3.70 Å, Ga–Ga 3.81 Å, Sb–Sb 3.82 Å, Tb–Ga 3.83 Å and Tb–Tb 3.99 Å.", "Formation energy: −1.700 eV per atom, from hcp Tb (space group P6_3/mmc), α-Ga (space group Cmce), rhombohedral Sb (space group R-3m) and orthorhombic S₈ (space group Fddd).", "Magnetism: no moments survive from a start with parallel spins. Tb's 4f moment is left out, since its 4f electrons are held in the core.", "Band gap (optB88-vdW): 2.16 eV, indirect, from a point near k = (0.33, 0, 0) to the zone-boundary point k = (0, 0, 1). The least direct gap is 2.23 eV, at a point near k = (0.33, 0, 0). Here k is in the reciprocal axes of the conventional cell."]}, "run_times": {"this_calculation": ["The learned potential PET-OMat, first guess at the structure, which DFT may not use (60 atoms): 9 s on 4 vCPUs (AMD EPYC).", "VASP, optB88-vdW single point, 2 runs (60 atoms): 6.9 min (4 k-points, spin-polarised, light settings) and 11 min (3×3×3 k-mesh) on 32 vCPUs (AMD EPYC).", "The learned potential PET-OMat, finite-difference Hessian to precondition DFT's relaxation (60 atoms): 22 s on 4 vCPUs (Intel Xeon).", "VASP, optB88-vdW relaxation (60 atoms, 4 k-points, 4 steps): 15 min on 32 vCPUs (Intel Xeon).", "VASP, optB88-vdW single point with band energies (60 atoms, 8 k-points, bands at 84 k-points): 1.9 h on 32 vCPUs (AMD EPYC).", "Together these used 79 vCPU-hours."]}}